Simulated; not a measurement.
{"formula": "C6H4AgNO2", "space_group": "P2_1/c", "property": "relaxed structure and formation energy", "method": {"name": "r²SCAN+rVV10", "program": "dft", "known_error": "On molecular and organic crystals with hydrogen in our tests, none with a Hubbard U, it put 14 formation energies 0.1 eV per atom below their measured enthalpies, and made volumes 5% too small, on average. Its competing phases and elements may have used any of our builds. Put on one zero, their energies agreed within 0.13 meV per atom in nine of ten, but about one magnetic run in fifty ended in another state."}, "notes": ["The hull is built from a list of measured and predicted phases of these elements, in the same method. Most of those were relaxed by a learned potential and then loosely by DFT, which in a few left the potential's cell as it was.", "In our tests the cohesive energies of 22 transition metals missed by 0.4 eV per atom on average, and a compound carries its elements' errors in proportion.", "The formation energy leaves out zero-point energy, which matters with so much hydrogen.", "An organic compound can lie far above the hull and still keep, since its bonds change only over high barriers.", "The groups are judged by their atoms' distances, and leave out bonds to metals.", "A label such as C1 counts that element's sites, in the structure's order.", "The formation energy is relative to fcc Ag, graphite, O₂ molecules, N₂ molecules and H₂ molecules.", "Another structure of this formula may hold other molecules, as an isomer does, and then isn't a form of the same compound.", "r²SCAN+rVV10 puts Cu's and Ag's filled d levels too high, so such a compound's gap is typically 0.6 to 1.1 eV too narrow, and can close."], "caution": "Some of these results are doubtful; see the notes after them.", "values": {"formation_energy_eV_per_atom": -0.22, "energy_above_hull_meV_per_atom": 268, "cohesive_energy_eV_per_atom": 5.17, "band_gap_eV": 2.33, "gap_is_direct": false, "least_direct_gap_eV": 2.35, "density_g_per_cm3": 2.73, "volume_Å3_per_atom": 10.01, "magnetic_order": "none", "covalent_groups_of_non_metals_per_formula_unit": {"C6H4NO2": 1}, "dimensions_of_bonding": 1, "is_polar": false, "nearest_neighbours_Å": {"C–H": 1.08, "C–O": 1.24, "C–N": 1.34, "C–C": 1.38, "Ag–N": 2.13}, "neighbours": {"Ag": "1 N at 2.13 Å and 3 O (1 at 2.14, 1 at 2.71 and 1 at 2.87 Å) [AgNO₃, with angles of 51 to 175°]", "C1 and C5": "1 H at 1.08 Å, 1 N at 1.34 Å and 1 C at 1.38 to 1.39 Å (N–C–C 122°)", "C2 and C6": "1 H at 1.08 Å and 2 C at 1.38 to 1.39 Å (C–C–C 119 to 120°)", "C3": "3 C (2 at 1.39 and 1 at 1.50 Å)", "C4": "2 O at 1.24 and 1.28 Å (125° apart) and 1 C at 1.50 Å", "O1": "1 C at 1.28 Å and 1 Ag at 2.14 Å (C–O–Ag 109°)", "O2": "1 C at 1.24 Å and 2 Ag at 2.71 and 2.87 Å", "N": "2 C at 1.34 Å (119° apart) and 1 Ag at 2.13 Å", "H1, H2, H3 and H4": "1 C at 1.08 Å"}, "shortest_distances_of_other_pairs_Å": {"Ag–C": 2.82}, "lowest_mixture_of_other_formulas": [{"formula": "C", "share_of_atoms": 0.375}, {"formula": "NH4HCO3", "space_group": "Pccn", "share_of_atoms": 0.357, "formation_energy_eV_per_atom": -0.965, "structure_is_from": "the Materials Project"}, {"formula": "NH4CH2O2N", "space_group": "Ibam", "share_of_atoms": 0.196, "formation_energy_eV_per_atom": -0.731, "structure_is_from": "the Materials Project"}, {"formula": "Ag", "share_of_atoms": 0.071}], "energy_above_that_mixture_meV_per_atom": 268}, "measured": ["Measured at 298 K: a = 8.619 Å, b = 9.152 Å, c = 7.763 Å and β = 98.08° (Yang et al., Acta Crystallographica E, 2004; COD 2203983). The relaxed volume is 7.5% smaller. In the measured cell, the relaxed fractional coordinates put every atom but H within 0.13 Å of its measured place, and every H within 0.29 Å. A measured place of H is often rough, above all where it was found with X-rays, which hardly see H and put it too near the atom that it is bonded to.", "Measured: volume 10.17 Å³/atom (110 K, diffraction).", "Measured: volume 10.83 Å³/atom (298 K, diffraction)."], "structure": {"cell": {"a": 7.902, "b": 9.107, "c": 7.817, "beta": 94.86}, "sites": [["Ag", "4e", 0.2255, 0.17, 0.4363], ["C", "4e", 0.113, 0.6475, 0.8945], ["C", "4e", 0.1241, 0.7007, 0.4013], ["C", "4e", 0.2561, 0.635, 0.5024], ["C", "4e", 0.2722, 0.029, 0.0125], ["C", "4e", 0.3535, 0.6234, 0.082], ["C", "4e", 0.3716, 0.7258, 0.5961], ["O", "4e", 0.1991, 0.1, 0.8861], ["O", "4e", 0.3522, 0.0856, 0.1397], ["N", "4e", 0.2273, 0.5605, 0.9817], ["H", "4e", 0.0129, 0.5945, 0.8133], ["H", "4e", 0.0305, 0.6346, 0.3267], ["H", "4e", 0.4411, 0.5511, 0.1552], ["H", "4e", 0.4743, 0.6802, 0.6804]], "relaxed_in": "r²SCAN+rVV10", "before_relaxation": {"source": "a measured one from the Crystallography Open Database", "space_group": "P2_1/c", "cell": {"a": 8.619, "b": 9.152, "c": 7.763, "beta": 98.08}, "sites": [["Ag", "4e", 0.2296, 0.1639, 0.4502], ["C", "4e", 0.121, 0.6556, 0.901], ["C", "4e", 0.127, 0.6964, 0.404], ["C", "4e", 0.254, 0.6263, 0.503], ["C", "4e", 0.266, 0.039, 0.013], ["C", "4e", 0.354, 0.6372, 0.082], ["C", "4e", 0.368, 0.7137, 0.593], ["O", "4e", 0.1889, 0.1068, 0.885], ["O", "4e", 0.3473, 0.096, 0.137], ["N", "4e", 0.2334, 0.5688, 0.987], ["H", "4e", 0.035, 0.6111, 0.8362], ["H", "4e", 0.0474, 0.6418, 0.3415], ["H", "4e", 0.433, 0.5803, 0.1437], ["H", "4e", 0.4544, 0.6717, 0.6612]]}}, "notes_on_the_results": {"notes": ["DFT reaches this structure both by itself and after a learned potential has taken the relaxation's first steps. No distortion of lower symmetry was looked for, except any that an order of spins or orbitals brings, so the crystal may be unstable against one.", "Its volume ends 8% smaller and its cell's a ends 8% shorter than in the measured structure from which it began. The calculation leaves out thermal and zero-point expansion.", "Through its 3 O and 1 N, Ag shares corners with 2 Ag (Ag–O–Ag 97°). That count leaves out C.", "The strongest bonds, judged by their lengths, form chains, and the shortest contact between those is O–H at 2.19 Å. Between atoms other than H it is Ag–O at 2.71 Å.", "Another structure of this formula, a measured one (COD 7053541) in space group P2_1/c too, is level with the crystal, and has nearly the same volume.", "No moments survive from a start with parallel spins.", "The band gap is indirect, from Γ to a point near k = (0.01, 0.37, 0.07). At their nearest, the two edges' k-points lie 0.27 Å⁻¹ apart. The least direct gap lies at a point near k = (0, 0.33, 0). Here k is in the reciprocal axes of the conventional cell."]}, "run_times": {"relaxation_and_ground_state": ["The learned potential PET-MAD, first guess at the structure, which DFT may not use (56 atoms): 21 s on 4 vCPUs (AMD EPYC).", "r²SCAN+rVV10 single point, 2 runs (56 atoms, 16 k-points, spin-polarised): 14 to 15 s each on 16 vCPUs (AMD EPYC).", "r²SCAN+rVV10 relaxation, 5 runs (56 atoms): from 12 s (3×3×3 k-mesh, 2 steps) to 41 s (16 k-points, 16 steps) on 16 vCPUs (AMD EPYC), summing to 1.9 min.", "r²SCAN+rVV10 single point with band energies, 3 runs (56 atoms, 3×3×3 k-mesh): from 17 s (bands at 41 k-points) to 22 s (bands at 54 k-points) on 16 vCPUs, summing to 56 s.", "Together these used 54 vCPU-minutes."]}}